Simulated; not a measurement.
{"series": "Wet etching by Cl₂, as an oxidant, with 3 further water molecules: Si–H, with H or SiH₃ on the centre", "what_changes": "the number of SiH₃ groups on the centre", "about": "These values are gathered from the members' own records, and the series may have further members that aren't given here. A pair of members is compared in the methods that have both. The methods disagree on it if two put it in opposite orders, each by more than any stated margin, and it's otherwise too close to tell if one is within that margin. Signs are counted likewise. A percentage is null where the mean size is within the margin. Agreement between methods doesn't show that they're right.", "quantities": [{"quantity": "the free energy of the whole reaction with the neutral reagent, between separate molecules with no explicit water at 25 °C, in kJ/mol", "methods_and_checks": ["Each cluster is a free molecule, whose name gives the bond that breaks after a dash, or as atoms 1 and 2 of its SMILES, and one step's rate isn't a film's etch rate. The functionals' values are def2-TZVPD single points by PySCF 2.15.1, in SMD water unless another continuum is named, on B3LYP-D4's structures, which a learned potential proposed, and with B3LYP-D4's vibrations. Any CCSD(T) is Psi4 1.11's DLPNO, with MP2's correction to the basis limit and ωB97M-V's solvation. The separate reactants are the cluster alone, and the etchant with its waters, each at 1 mol/L but for water, which is pure.", "Against eight measured equilibria, ωB97M-V's net reactions are 28 kJ/mol (109%) too favourable for the four in which HF replaces a borate's OH, and 6 (47%) off on average for the rest."], "members": [{"member": "SiH(SiH₃)₂–H", "ωB97M-V": -268.5, "PBE0-D3(BJ)": -267.1, "r²SCAN-D4": -269.3, "LC-ωPBE-D3(BJ)": -276.9, "CCSD(T)": -270.3, "ωB97M-V in C-PCM": -268.1}, {"member": "Si(SiH₃)₃–H", "ωB97M-V": -266.9, "PBE0-D3(BJ)": -265.6, "r²SCAN-D4": -267.5, "LC-ωPBE-D3(BJ)": -275.2, "CCSD(T)": -268.4, "ωB97M-V in C-PCM": -266.5}], "agreement": {"margin": 4.0, "all methods": {"on_each_member's_sign": {"agree": 2, "disagree": 0}, "on_each_pair's_order": {"agree": 0, "disagree": 0, "too_close_to_tell": 1}}, "PBE0-D3(BJ) against ωB97M-V": {"on_each_member's_sign": {"agree": 2, "disagree": 0}, "on_each_pair's_order": {"agree": 0, "disagree": 0, "too_close_to_tell": 1}, "mean_difference": 1.35, "mean_absolute_difference_as_percent_of_the_mean_size": 0.5, "mean_absolute_difference_in_changes_between_members_as_percent_of_their_mean_size": null}, "r²SCAN-D4 against ωB97M-V": {"on_each_member's_sign": {"agree": 2, "disagree": 0}, "on_each_pair's_order": {"agree": 0, "disagree": 0, "too_close_to_tell": 1}, "mean_difference": -0.7, "mean_absolute_difference_as_percent_of_the_mean_size": 0.3, "mean_absolute_difference_in_changes_between_members_as_percent_of_their_mean_size": null}, "LC-ωPBE-D3(BJ) against ωB97M-V": {"on_each_member's_sign": {"agree": 2, "disagree": 0}, "on_each_pair's_order": {"agree": 0, "disagree": 0, "too_close_to_tell": 1}, "mean_difference": -8.35, "mean_absolute_difference_as_percent_of_the_mean_size": 3.1, "mean_absolute_difference_in_changes_between_members_as_percent_of_their_mean_size": null}, "CCSD(T) against ωB97M-V": {"on_each_member's_sign": {"agree": 2, "disagree": 0}, "on_each_pair's_order": {"agree": 0, "disagree": 0, "too_close_to_tell": 1}, "mean_difference": -1.65, "mean_absolute_difference_as_percent_of_the_mean_size": 0.6, "mean_absolute_difference_in_changes_between_members_as_percent_of_their_mean_size": null}, "ωB97M-V in C-PCM against ωB97M-V": {"on_each_member's_sign": {"agree": 2, "disagree": 0}, "on_each_pair's_order": {"agree": 0, "disagree": 0, "too_close_to_tell": 1}, "mean_difference": 0.4, "mean_absolute_difference_as_percent_of_the_mean_size": 0.1, "mean_absolute_difference_in_changes_between_members_as_percent_of_their_mean_size": null}}}]}